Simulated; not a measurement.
{"formula": "YMgGa4", "space_group": "P-6m2", "property": "orbital make-up of the electronic states", "method": {"name": "r²SCAN, with Löwdin's projections of the states", "program": "our DFT code", "known_error": "In our tests on 61 crystals, our DFT code and VASP agreed within 0.05 eV on a centre and 1 point on a share nine times in ten, but another choice of orbitals often changes a share by 10 to 60% of itself, and typically moves a centre by 0.1 eV, or by 0.3 for an early metal's d and 0.7 for a metal's p."}, "notes": ["Our DFT code projects the states on free atoms' orbitals, made orthogonal by Löwdin's method, and our own script averages over energy, so counts and shares are approximate.", "A shell's centre is the mean energy of the middle 80% of its filled states, over all its element's atoms, and its marks are the means around their 10% and 90% points. Its count includes its share of the bonds, so a formally empty shell has one too.", "Energies are from the Fermi level, and states are counted down to −17 eV. A shell may have gaps between its marks, so its centre is a mean and needn't be a level. Weight in a distant band can pull a mark far out, and the centre too.", "Densities of states are of both spins, and are converged to about 5%, except beside narrow peaks and in dips. Those at the Fermi level are averaged over about 0.1 eV, so beside a steep edge they take in its tail.", "The rest of the states lies in shells that aren't named, such as most elements' outer s, or in no orbital, as between the atoms. Most metals' empty p shells aren't projected on, so their neighbours' counts and shares take in part of that weight.", "The d shell of Y is wide enough to take in part of the neighbours' states, so its weight in the filled states and at the Fermi level can be too high."], "structure": {"cell": {"a": 4.447, "c": 6.642}, "sites": [["Y", "1a", 0, 0, 0], ["Mg", "1b", 0, 0, 0.5], ["Ga", "2h", "1/3", "2/3", 0.246], ["Ga", "2i", "2/3", "1/3", 0.3001]], "relaxed_in": "r²SCAN", "starting_structure": "a calculated one from the Open Quantum Materials Database"}, "values": {"filled_shells": {"Y 4d": {"electrons_per_atom": 2.3, "centre_eV": -2.79, "lower_mark_eV": -7.3, "upper_mark_eV": -0.6}, "Ga 4s": {"electrons_per_atom": 1.1, "centre_eV": -6.99, "lower_mark_eV": -10.0, "upper_mark_eV": -2.1}, "Ga 4p": {"electrons_per_atom": 2.3, "centre_eV": -3.69, "lower_mark_eV": -8.2, "upper_mark_eV": -1.0}}, "states_at_the_fermi_level_per_eV_per_atom": 0.26, "mean_states_per_eV_per_atom_in_ranges_from_the_fermi_level": {"−1.5 to 0 eV": 0.3, "−0.3 to 0 eV": 0.26, "0 to 0.3 eV": 0.32, "0 to 1.5 eV": 0.4}, "shares_at_the_fermi_level_percent": {"Ga 4p": 44, "Y 4d": 27, "Ga 4s": 19, "the rest": 11}, "states_at_the_fermi_level_per_eV_per_atom_of_its_element": {"Y 4d": 0.42, "Ga 4s": 0.073, "Ga 4p": 0.17}}, "ground_state": {"method": "r²SCAN", "program": "our DFT code", "energy_above_hull_meV_per_atom": 22, "magnetic_order": "none"}, "notes_on_the_results": {"notes": ["Within 1.5 eV of the Fermi level the density of states, per eV and atom and averaged over about 0.1 eV, is highest (0.65) at +0.80 eV. Within 1.5 eV of the Fermi level it is lowest (0.24) at +0.45 eV."]}, "run_times": {"this_property": ["Our DFT code, r²SCAN single point with density of states (6 atoms, 486 k-points, 2,890-point k-mesh for the density of states): 50 s on 4 vCPUs (AMD EPYC)."]}}